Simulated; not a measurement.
{"formula": "Rb3VOF5", "space_group": "I4mm", "property": "magnetic ordering temperature, exchange couplings and magnons", "method": {"name": "r²SCAN+U (U = 1 eV on V) fit to collinear orders' energies, with a classical Monte Carlo", "program": "The DFT code and UppASD 6.0.2", "known_error": "On oxides and fluorides with a U it was mostly too low, and came within a quarter of the measured ordering temperature for 7 of 9 in our first test but only 1 of 11 in a second, where it gave 0.1 to 2 times the measured one, and it was far too high for a ferromagnetic iodide."}, "notes": ["These values belong to the calculated collinear order, which may well not be the real one, and another order would have others.", "The couplings are from the energies of collinear orders, with the relaxed crystal held. 14 runs were made, in cells of up to 40 atoms. The k-meshes have 12 to 36 points.", "The model leaves out anisotropy, which can hold a collinear order against a small gain.", "The Curie–Weiss temperature is much rougher than an ordering temperature, and can have the wrong sign where couplings compete.", "A coupling's neighbours are the number of such pairs that an atom of its first site has, on average.", "With the same couplings, quantum spins S would have mean-field and Curie–Weiss temperatures (S + 1)/S times as large as these classical ones.", "With a U the couplings and magnons may still be too strong. Classical spins order too low, which can hide that in the temperature.", "The remaining notes are on the crystal's structure and ground state.", "In our tests on five chlorides and bromides, the gap in r²SCAN with a U was up to 1.5 eV too narrow. We have tested no fluoride, whose gap may be several eV too narrow.", "r²SCAN+U can choose the wrong magnetic order, or give one to a crystal that really has none.", "A U can give moments to a compound with one d electron that really has none, as it does the metal SrVO₃, and VO₂, whose ions really pair."], "caution": "Some of these results are doubtful; see the notes after them.", "structure": {"cell": {"a": 6.408, "c": 9.013}, "sites": [["Rb", "2a", 0, 0, 0], ["Rb", "4b", 0, 0.5, 0.2399], ["V", "2a", 0, 0, 0.4887], ["O", "2a", 0, 0, 0.3062], ["F", "2a", 0, 0, 0.7125], ["F", "8c", 0.2119, 0.2119, 0.5149]], "relaxed_in": "r²SCAN+U (U = 1 eV on V)", "starting_structure": "a calculated one from the Alexandria database"}, "values": {"curie_temperature_K": null, "mean_field_temperature_K": null, "curie_weiss_temperature_K": -0.28, "model_keeps_the_order": false, "magnon_bandwidth_meV": null, "mean_spins_with_what_they_induce_μB": {"V": 1.0}, "chief_couplings": [{"pair": "V–V", "distance_Å": 6.39, "neighbours": 8, "J_meV": 0.0}, {"pair": "V–V", "distance_Å": 6.41, "neighbours": 4, "J_meV": -0.02}, {"pair": "V–V", "distance_Å": 9.01, "neighbours": 2, "J_meV": 0.0}, {"pair": "V–V", "distance_Å": 9.06, "neighbours": 4, "J_meV": 0.0}]}, "ground_state": {"method": "r²SCAN+U", "program": "dft", "energy_above_hull_meV_per_atom": 8, "magnetic_order": "ferromagnetic", "kind_of_order_is_decided_in_this_method": false}, "notes_on_the_results": {"notes": ["They are fitted to E = −Σ J e·e over pairs of unit vectors, so a positive J favours parallel spins. There are 4 couplings, out to 9.1 Å, which take in those of longer bonds. The fit misses the energies by 0.00 meV per spin, where those energies span 0.09 meV per spin. One of the orders lies 0.08 meV per spin below the calculated order.", "All of one atom's couplings add up to: V −0.07 meV.", "Cooled in UppASD, the model ends in a spiral or canted state, 0.07 meV per spin below this order. In that state the V–V pairs at 6.39 Å that are parallel in this order have a mean cosine of 0.00, and the V–V pairs at 6.41 Å that are parallel in this order have a mean cosine of −1.00.", "In a classical Monte Carlo (UppASD) the cooled state orders at 0.14 K, against 0.30 K in mean field. Since that state isn't the collinear order that was calculated, neither of its temperatures is given as a value. In one direction the order has next to no stiffness, so the Monte Carlo's figure depends much on the shape of the sample that was simulated, and isn't given as a value.", "The remaining notes are on the crystal's structure and ground state.", "The magnetic order is undecided, since the lowest states are too close to rank with confidence.", "The gap depends on the order: in r²SCAN+U and on the same k-points, another state, with opposed spins and no net moment, has a gap that is 0.07 eV wider."]}, "run_times": {"this_property": ["r²SCAN+U single point, 10 runs (spin-polarised): from 30 s (20 atoms, 36 k-points) to 81 s (40 atoms, 16 k-points) on 4 vCPUs (Intel Xeon), summing to 8.3 min.", "r²SCAN+U single point, 4 runs (40 atoms, spin-polarised): from 15 s (12 k-points) to 26 s (16 k-points) on 16 vCPUs (Intel Xeon), summing to 84 s.", "UppASD, classical Heisenberg Monte Carlo temperature scan with the model's ground state (1 spin and 9 couplings per cell, supercells of some thousands of spins): 40 s on 16 vCPUs (AMD EPYC).", "Together these used 66 vCPU-minutes."]}}